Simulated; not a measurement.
{"fragment": "CH2CH", "formula": "C2H3", "covered_by": "CH*, 4 in the cell, or 4.0 a nm²", "face": "Rh(111)", "about": "Part of a network of reactions for the thermal atomic layer deposition of Rh on itself. The slab was cut from the crystal at rev-vdW-DF2's lattice (a = 3.811 Å), and is 6.6 Å thick, with its lowest 50% of atoms held. In rev-vdW-DF2's tests of this slab with Cl, CO and an adatom, a finer k-mesh than the energies' moved an energy of adsorption by up to 0.01 eV (0.6%), a wider cell (where the site was the same) by 0.04 eV (2.1%), and more held layers by 0.06 eV (3.0%), where the percentages are of those energies' mean size. The clean slab has no moment in rev-vdW-DF2, but r²SCAN+rVV10 has a magnetic state that is 3 meV an atom lower, which isn't used.", "method": "Plane-wave PAW DFT in our DFT code. rev-vdW-DF2 made the structures and vibrations, from starts that learned potentials proposed, and r²SCAN+rVV10, optB88-vdW and RPBE are single points on those structures. optB88-vdW is close kin to rev-vdW-DF2, so their agreement shows little. RPBE has no dispersion, so it binds large fragments too weakly, to the slab and to each other. A star marks what is adsorbed. Energies are electronic, with no zero-point energy unless they say so. PET-MAD ran with D3 dispersion. The slab is Rh64, with its lowest 32 atoms held, in a cell of 1.01 nm² by 22.5 Å, with a dipole correction. Its k-mesh is 2×2 shifted for structures and 3×3 shifted for energies, which are extrapolated from a Gaussian smearing of 0.2 eV. Each energy had a search for lower electronic states. rev-vdW-DF2's also tested for a magnet, and the other methods have spin only where it found one. In a bond or a structure the slab's atoms are marked (s) and the layer's (l), and z is from the slab's highest atom under the layer alone. Atoms count as bonded within 1.22 times the sum of their covalent radii plus 0.1 Å, and hollows of different stacking aren't told apart. Wavenumbers are with the slab held still, so by the reduced mass the stretch of a bond to one of its atoms is too low, by up to about half where that atom is much the lighter. The layer is held still too, so the stretch of a heavy atom's bond to one of its light atoms can be several times too low. The layer's copies are spectators, and whatever the equation names is added to them. Every structure has that same count, which stay whole on the slab but are arranged anew, and its energy is taken against the layer alone, as its own search arranged it, which needn't be the lowest way. What is added can squeeze the spectators into the rest of a small cell, which can cost more than on a wide face at this coverage. Only a metal atom that is added, bare or in a complex, may bond to spectators, and not if one of its ligands is their like. Any other bond to one counts as another species, and so as another step. Whether such a layer would form, or last at a process's temperature, isn't tested here.", "the_layer_alone_in_rev-vdW-DF2": {"copies_by_their_bonds": {"C to 3 Rh": 4}}, "known_errors": ["Against 9 binding energies of H, O and small molecules on Ru, Rh and Ir, derived from measurements, the mean absolute error was 0.33 eV (29% of the mean size) in rev-vdW-DF2, 0.49 (43%) in r²SCAN+rVV10, 0.33 (29%) in optB88-vdW and 0.29 (25%) in RPBE. In rev-vdW-DF2, all of them were too strong. RPBE's error is mostly that of NH₃ and two alkanes, which it binds too weakly or not at all. In rev-vdW-DF2, 7 differences between them of over 0.2 eV (0.61 on average) were 25% off, and 100% had the right sign. So rev-vdW-DF2 missed our pass mark (0.2 eV and 25%, with differences under 50% off and 85% right in sign). Trends between faces are barely tested. No measured case had a halogen, a precursor or a large ligand, or was on Mo or a compound.", "That check is of clean faces. Among spectators only two values were checked, water's binding among O on Ru and CO's barrier to burning among O on Rh (with 0.44 of a layer, against the measured 0.5), and the mean absolute error was 0.18 eV (20% of the mean size) in rev-vdW-DF2, 0.33 (37%) in r²SCAN+rVV10, 0.18 (21%) in optB88-vdW and 0.27 (30%) in RPBE. These are too few for a pass.", "A lower arrangement may exist. A fragment that is no step's reactant has seldom had such a start.", "Of 161 random states and tops on covered faces, a search twice as long from another seed found one lower by over 0.1 eV for 29 (18%), by 1.12 eV at most, and only a higher one for 25. It found one for 1 of the 2 that had none.", "In 14 random cases with no spin in the narrower cells, VASP's r²SCAN+rVV10 gave the saddles' heights over their two ends within 0.008 eV of this program's on average (1.0% of their mean size), and 0.04 eV at worst."], "search": "The learned potential PET-MAD relaxed 56 starts, and then 32 changes to the lowest. Some were set aside, as a spectator broke up (1 start). Another learned potential relaxed the lowest again. DFT relaxed 5 of the proposed structures.", "reaction": "2 CH4(g) → CH2CH* + 2.5 H2(g)", "its_energy_eV": {"covered": {"rev-vdW-DF2": 1.66, "r²SCAN+rVV10": 1.78, "optB88-vdW": 1.7, "RPBE": 2.58, "range": "0.92 eV, 48% of their mean size (0.12 eV without RPBE)", "signs": "agree"}, "clean": {"rev-vdW-DF2": 1.54, "r²SCAN+rVV10": 1.58, "optB88-vdW": 1.63, "RPBE": 2.41}}, "rise_from_the_clean_face_eV": {"rev-vdW-DF2": 0.11, "r²SCAN+rVV10": 0.19, "optB88-vdW": 0.07, "RPBE": 0.17, "range": "0.12 eV, 89% of their mean size (0.12 eV without RPBE)", "signs": "agree"}, "in_rev-vdW-DF2": {"bonded": "C to 2 Rh; C to 1 Rh", "bonded_on_the_clean_face": "C to 3 Rh; H to 1 Rh; C to 1 Rh", "bonds_to_the_slab_Å": {"C1–Rh(s)": [2.06, 2.06], "C3–Rh(s)": [2.1]}, "own_bonds_Å": {"C1–H2": 1.1, "C1–C3": 1.46, "C3–H4": 1.1, "C3–H5": 1.1}, "bader_charge_e": -0.19, "bader_charges_e": {"C1": -0.2, "H2": 0.04, "C3": -0.1, "H4": 0.03, "H5": 0.03}, "work_function_eV": {"the_layer_alone": 4.77, "with_it": 4.54}, "wavenumbers_cm-1": "197 199 370 464 565 593 733 895 975 1044 1084 1365 2917 2932 2978", "to_the_nearest_spectators_Å": ["H4–C(l) 2.89", "H5–C(l) 2.89", "C1–C(l) 2.99"], "structure_Å": "C1 0.00 0.00 1.64; H2 0.00 0.79 2.41; C3 0.00 -1.42 2.00; H4 -0.91 -1.79 2.50; H5 0.91 -1.79 2.50; Rh(s) -1.32 0.28 0.09; Rh(s) 1.32 0.28 0.08; Rh(s) 0.00 -2.03 -0.01; C(l) -2.70 -3.62 1.16; C(l) 2.70 -3.63 1.16; C(l) 2.75 1.09 1.22"}, "run_times": ["a search for a fragment's layers with the learned potential PET-MAD (104 atoms): 814 s on 16 vCPUs (AMD EPYC).", "anneals by molecular dynamics, and relaxations with a learned potential, and not DFT (72 atoms): 100 s on one shared H100.", "relaxations with a learned potential, and not DFT, 2 runs (72 to 77 atoms): 1 s each on one shared H100.", "rev-vdW-DF2 relaxation of a slab in our DFT code, 9 runs (72 to 77 atoms): 33 to 263 s each on 16 vCPUs (AMD EPYC, Intel Xeon).", "rev-vdW-DF2 single point on a slab in our DFT code, with a search for lower electronic states, 3 runs (72 to 77 atoms): 57 to 678 s each on 16 vCPUs (AMD EPYC, Intel Xeon).", "a search for a fragment's poses with the learned potential PET-MAD (69 atoms): 89 s on 16 vCPUs (AMD EPYC).", "a search for a fragment's poses among spectators with the learned potential PET-MAD (77 atoms): 209 s on 16 vCPUs (Intel Xeon).", "r²SCAN+rVV10 single point on a slab in our DFT code, with a search for lower electronic states, 2 runs (72 to 77 atoms): 156 to 279 s each on 16 vCPUs (AMD EPYC).", "optB88-vdW single point on a slab in our DFT code, with a search for lower electronic states, 2 runs (72 to 77 atoms): 43 to 108 s each on 16 vCPUs (AMD EPYC, Intel Xeon).", "RPBE single point on a slab in our DFT code, with a search for lower electronic states, 2 runs (72 to 77 atoms): 34 to 265 s each on 16 vCPUs (AMD EPYC, Intel Xeon).", "rev-vdW-DF2 force constants of an adsorbate by finite differences in our DFT code (77 atoms): 806 s on 16 vCPUs (AMD EPYC)."]}